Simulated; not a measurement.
{"property": "XPS core-level shifts at a defect", "host": "germanium", "formula": "Ge", "space_group": "Fd-3m", "defect": "an interstitial F next to an interstitial O", "symbol": "F_i–O_i(+1)", "charge": 1, "series": ["Core-level shifts of F in germanium", "Core-level shifts of O in germanium", "Core-level shifts of the host's atoms around an interstitial guest next to an interstitial O in germanium"], "method": "Every value is calculated by DFT, and not measured, in the plane-wave PAW program VASP 6.6.1. The cell has 216 sites, on the measured lattice (at 298 K, doi:10.1107/S0021889875010965), with one mean-value k-point, a cutoff of 410 eV, a finer grid for the density than usual and the PAW files F, Ge_GW and O. The Ge that gets a hole has Ge_d_GW instead, whose d shell is in the valence, both with the hole and without, but not in the relaxation or the table of atoms. The start is the lowest state of this charge in an earlier search of many sites, shapes and spins, in r²SCAN and HSE06. Its relaxation is in the meta-GGA r²SCAN, as a closed shell. That state's bonds, charges and core levels are used to choose at most three atoms, within 5.5 Å of the defect. On that structure, r²SCAN, the screened hybrid HSE06 and the GGA PBEsol give each one's binding energy as the difference of two total energies (ΔSCF), without and with a whole core hole. Its electron leaves the cell, the valence electrons relax, and the atoms and the other core electrons are held. The hole has no spin, and there is no spin–orbit coupling. Such an energy holds a constant of the PAW file, so only its shift is given, from a reference in the same supercell. Our own code aligns each cell with the perfect one by its far atoms' core levels, and takes out the potential of a charged defect's images, as Kumagai and Oba's point charges (Phys. Rev. B 89, 195205) in the crystal's calculated static permittivity. Bader charges are from critic2, with the smooth valence density summed in the whole density's basins, so they can differ from all-electron ones. The warm-ups start from neutral atoms' density, which in a charged cell draws a harmless warning from VASP's mixer (BRMIX).", "definitions": "A positive shift is to a higher binding energy. It's that between two peaks of one sample, with one Fermi level, in the limit of few defects. A defect that moves the Fermi level also moves all the peaks together, which isn't counted. A charged defect's own potential is counted, with no screening by free carriers or by a nearby defect of the other sign. The initial-state part is from the Kohn–Sham core level in the ground state, and the screening part is the rest, which is negative where the electrons screen the hole better than at the reference. The final state is the one that an SCF with a closed shell reached, and there are no satellites, widths or intensities. Few atoms lie beside a dilute defect, so a shift doesn't show that its peak could be seen. A small v is a vacancy.", "lab_check": "This method missed its lab check, whose mark was a mean miss of 25%. On 36 shifts of a host's atom with one or two known bonds changed, r²SCAN's mean miss was 0.63 eV, or 56% of the measured shifts' mean size (59% in HSE06 and 52% in PBEsol). Of the 34 that were measured at 0.3 eV or more, it gave 33 the right sign and 1 almost no shift, but it gave the smaller shift of Si–H in silicon the wrong sign. All are lines of O, C, Si, Ge or As, so no metal's line was checked, and none was measured at a lone defect in a bulk crystal. They are of the same bond at a surface, at an interface or in a film, where its strain, screening and charge differ. Our shift was too large in 13 of the 14 where our defect was charged (mostly O–H), and too small in 15 of the 22 where it was neutral. On 6 shifts between two forms of a guest, mostly in heavily doped or implanted samples, r²SCAN's mean miss was 2.55 eV (89%), with every sign right. Most of that miss is from two shifts in SiO₂ between forms of opposite charge, which it made about 2.5 times too large.", "known_error": "In our tests in r²SCAN, a cell about twice as large moved 35 shifts at 16 charged defects by a mean 0.02 eV (1.5% of their mean size) and at most 0.08, and 12 shifts at 6 neutral ones by a mean 0.04 eV (6%) and at most 0.15, at a deep defect in silicon. A cutoff of 600 eV with harder PAW files for the light elements moved 20 shifts by a mean 0.01 eV (0.7%). Like atoms' core levels in the perfect cells differ by up to 0.04 eV, and mostly by under 0.01, so a shift of under 0.1 eV means little. Searching 61 defects again, with three times the random moves, found a lower state at 7 of their 183 stable charges (4%).", "notes": ["With one k-point, atoms that should be alike beside a deep defect in silicon can differ in their places and shifts, and the most shifted of them is the one given. This host's narrow gap probably gives it the same error."], "lines": [{"line": "F 1s", "atom": "F1", "which": "the defect's own F", "neighbours_in_r²SCAN": "2 Ge at 1.88 to 1.99 Å", "Bader_charge_in_r²SCAN_e": -0.75, "against": "the line of F_i(-1) in the same crystal", "shift_eV": {"r²SCAN": 3.75, "HSE06": 3.82, "PBEsol": 3.43}, "agreement_between_methods": "The three methods agree on the sign. They span 0.39 eV, or 11% of their mean size.", "parts_in_r²SCAN_eV": {"initial_state": 3.38, "screening": 0.37}, "alignment_and_images_included_in_r²SCAN_eV": 0.31, "reference_sites_in_r²SCAN": [{"neighbours": "10 Ge at 2.37 to 2.86 Å", "Bader_charge_e": -0.85}]}, {"line": "O 1s", "atom": "O2", "which": "the defect's own O", "neighbours_in_r²SCAN": "2 Ge at 1.78 to 1.83 Å", "Bader_charge_in_r²SCAN_e": -1.19, "against": "the line of O_i(0) in the same crystal", "shift_eV": {"r²SCAN": 0.65, "HSE06": 0.68, "PBEsol": 0.54}, "agreement_between_methods": "The three methods agree on the sign. They span 0.14 eV, or 22% of their mean size.", "parts_in_r²SCAN_eV": {"initial_state": 0.71, "screening": -0.06}, "alignment_and_images_included_in_r²SCAN_eV": 0.16, "reference_sites_in_r²SCAN": [{"neighbours": "2 Ge at 1.79 Å", "Bader_charge_e": -1.22}]}, {"line": "Ge 2p", "atom": "Ge3", "which": "the Ge whose bonds the defect changes most, or one of several such, which is on or near a site of its own, 1.8 Å from the nearest part of the defect", "neighbours_in_r²SCAN": "1 O at 1.78 Å, 1 F at 1.88 Å and 2 Ge at 2.41 Å", "Bader_charge_in_r²SCAN_e": 0.95, "against": "the line of Ge in the perfect crystal", "shift_eV": {"r²SCAN": 1.31, "HSE06": 1.37, "PBEsol": 1.12}, "agreement_between_methods": "The three methods agree on the sign. They span 0.25 eV, or 20% of their mean size.", "parts_in_r²SCAN_eV": {"initial_state": 0.83, "screening": 0.48}, "alignment_and_images_included_in_r²SCAN_eV": 0.18, "reference_sites_in_r²SCAN": [{"neighbours": "4 Ge at 2.45 Å", "Bader_charge_e": 0.0}]}], "structure_in_r²SCAN": {"shape": "One F lies between the sites, with 2 Ge at 1.88 to 1.99 Å. One O lies between the sites, with 2 Ge at 1.78 to 1.83 Å. Those two atoms are 2.51 Å apart. Of the host's other atoms, these have drawn apart: Ge–Ge from 2.45 to 3.47 Å.", "largest_force_eV_per_Å": 0.03, "triplet_above_the_closed_shell_at_this_structure_and_k_point_eV": 0.74, "references": {"F_i(-1)": "One F lies between the sites, with 10 Ge at 2.37 to 2.86 Å.", "O_i(0)": "One O lies between the sites, with 2 Ge at 1.79 Å. Of the host's other atoms, these have drawn apart: Ge–Ge from 2.45 to 3.36 Å."}, "primitive_cell_Å": ["0.0000 2.8289 -2.8289", "-2.8285 -2.8288 0.0000", "0.0000 2.8289 2.8289"], "supercell_matrix": [[3, 6, 3], [3, 0, 3], [3, 0, -3]], "nearest_image_Å": 17}, "run_times": ["r²SCAN relaxation in VASP, with core levels and a triplet's single point, 2 runs (217 to 218 atoms): 2,688 to 3,281 s each on 16 vCPUs (AMD EPYC).", "r²SCAN relaxation of the perfect cell in VASP, with core levels (216 atoms): 403 s on 16 vCPUs (AMD EPYC).", "r²SCAN relaxation in VASP, with no result: 1,777 s on 16 vCPUs (Intel Xeon).", "r²SCAN relaxation in VASP, with core levels and a triplet's single point (217 atoms): 1,812 s on 32 vCPUs (AMD EPYC).", "r²SCAN single point in VASP, and its Bader charges in critic2, 4 runs (216 to 218 atoms): 897 to 1,195 s each on 16 vCPUs (AMD EPYC).", "r²SCAN single points without a core hole and with each, in VASP, from a semilocal warm-up, 5 runs (216 to 218 atoms): 807 to 1,684 s each on 16 vCPUs (AMD EPYC, Intel Xeon).", "HSE06 single point without a core hole, in VASP, from a semilocal warm-up, 6 runs (216 to 218 atoms): 1,335 to 3,583 s each on 16 vCPUs (AMD EPYC, Intel Xeon).", "HSE06 single point with a core hole, in VASP, from a semilocal warm-up, 6 runs (216 to 218 atoms): 1,651 to 3,089 s each on 16 vCPUs (AMD EPYC, Intel Xeon).", "PBEsol single points without a core hole and with each, in VASP, from a semilocal warm-up, 5 runs (216 to 218 atoms): 379 to 967 s each on 16 vCPUs (AMD EPYC).", "PBEsol single point without a core hole, in VASP, from a semilocal warm-up (216 atoms): 180 s on 16 vCPUs (AMD EPYC)."]}